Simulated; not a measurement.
{"formula": "Ca2YRuO6", "space_group": "P2_1/c", "property": "Bader charges", "method": {"name": "r²SCAN, with Bader's analysis of the density", "program": "our DFT code", "known_error": "In our tests on over 100 crystals, our DFT code's and VASP's mean charges of an element differed by 0.01 e in the median, and by about 0.3 e at most, in perchlorates, where our DFT code's match a calculation with all the electrons."}, "notes": ["A Bader charge is not an oxidation state: in a salt it's usually smaller, and in an alloy it also counts how the atoms share the space.", "Our own script averages the atoms' charges, and gives any maximum of the density on a bond between two like atoms of a non-metal or metalloid to those atoms.", "The remaining notes are on the crystal's structure and ground state.", "r²SCAN can choose the wrong magnetic order, or give one to a crystal that really has none."], "caution": "The crystal's structure or ground state is in some doubt; see the notes after the results.", "values": {"mean_charges_e": {"Ca": 1.6, "Y": 2.19, "Ru": 2.16, "O": -1.26}, "mean_basin_volumes_Å3": {"Ca": 11.8, "Y": 12.0, "Ru": 9.8, "O": 13.6}}, "structure": {"cell": {"a": 5.54, "b": 5.765, "c": 9.664, "beta": 124.46}, "sites": [["Ca", "4e", 0.2653, 0.0569, 0.7486], ["Y", "2a", 0, 0, 0], ["Ru", "2d", 0.5, 0, 0.5], ["O", "4e", 0.159, 0.0442, 0.2686], ["O", "4e", 0.269, 0.6851, 0.0539], ["O", "4e", 0.3838, 0.2178, 0.0624]], "relaxed_in": "r²SCAN", "starting_structure": "a calculated one from the Alexandria database"}, "ground_state": {"method": "r²SCAN", "program": "our DFT code", "energy_above_hull_meV_per_atom": 8, "magnetic_order": "antiferromagnetic"}, "notes_on_the_results": {"notes": ["The remaining notes are on the crystal's structure and ground state.", "Without a U, the gap in r²SCAN of a compound with moments on an open d shell can be several times too narrow.", "The ground state leaves out spin–orbit coupling, which is strong on Ru, and can change or remove the moments, and with them the order and any gap."]}, "run_times": {"this_property": ["Our DFT code, r²SCAN single point with Bader charges (40 atoms, 96 k-points, spin-polarised): 1.9 min on 16 vCPUs (AMD EPYC)."]}}